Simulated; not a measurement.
{"formula": "ZrP2S6", "space_group": "P4_2/m", "property": "Seebeck coefficient against doping and temperature", "of": {"carriers": "holes"}, "method": {"name": "Boltzmann equation at a constant relaxation time, on HSE06's bands with spin–orbit coupling, as our own script fitted them to its levels and r²SCAN's", "program": "The DFT code and BoltzTraP2 26.3.1", "known_error": "In our only tests with gaps over 1 eV in r²SCAN, on three oxides and TiCoSb, whose gaps reach 2.2 eV, it fell short of all 14 measured coefficients, typically by a third. Our checks add no k-points between the lines that a note describes, so a value can occasionally be off by several times what they show, above all where many bands cross near an edge, as in a supercell."}, "notes": ["Each mass is that of one parabolic band with as many holes and the same conductivity or Seebeck coefficient.", "The values without an axis are for grains of all orientations side by side.", "While one sign of carrier conducts, the coefficient depends on how the relaxation time changes with energy, and not on its length. The second set of values has scattering in proportion to the density of states, which in doped crystals missed measurements by more, nearly always falling short, and sometimes had the wrong sign.", "The highest power factor is sought among the dopings of 10¹⁷ to 10²¹ per cm³ that give the coefficient the carriers' own sign, and leave the Fermi level within 0.5 eV of the gap.", "Doping only moves the Fermi level in the static crystal's bands, which is crude at 10²¹ per cm³. Phonon drag and polarons are left out, and whether the crystal can be so doped or so heated isn't calculated.", "The remaining notes are on the crystal's structure and ground state.", "The gap in r²SCAN is typically 20 to 30% too narrow, by our tests."], "structure": {"cell": {"a": 6.8, "c": 9.548}, "sites": [["Zr", "2e", 0, 0, 0.25], ["P", "4j", 0.0554, 0.3431, 0], ["S", "4j", 0.1807, 0.8405, 0], ["S", "8k", 0.207, 0.3066, 0.1791]], "relaxed_in": "r²SCAN", "starting_structure": "a calculated one from the Materials Project"}, "values": {"net_doping_per_cm3": [1e+18, 1e+19, 1e+20, 1e+21], "seebeck_coefficient_microvolt_per_K": {"300 K": [618, 420, 226, 64], "600 K": [693, 494, 297, 114], "900 K": [735, 536, 339, 148]}, "seebeck_coefficient_with_scattering_by_density_of_states_microvolt_per_K": {"300 K": [569, 373, 192, 26], "600 K": [649, 451, 254, 64], "900 K": [689, 490, 293, 99]}, "seebeck_coefficient_by_axis_microvolt_per_K": {"a": {"300 K": [627, 429, 235, 82], "600 K": [712, 514, 317, 136], "900 K": [756, 558, 360, 168]}, "c": {"300 K": [614, 416, 221, 53], "600 K": [682, 483, 286, 99], "900 K": [721, 522, 324, 132]}}, "conductivity_over_relaxation_time_1e18_per_ohm_m_s": {"300 K": [0.03, 0.3, 2.9, 26], "600 K": [0.026, 0.26, 2.6, 22], "900 K": [0.021, 0.21, 2.1, 18]}, "conductivity_over_relaxation_time_by_axis_1e18_per_ohm_m_s": {"a": {"300 K": [0.014, 0.14, 1.4, 14], "600 K": [0.014, 0.14, 1.4, 14], "900 K": [0.013, 0.13, 1.3, 12]}, "c": {"300 K": [0.061, 0.6, 5.9, 48], "600 K": [0.05, 0.5, 4.9, 39], "900 K": [0.039, 0.39, 3.8, 31]}}, "fermi_level_below_the_valence_band_top_eV": {"300 K": [-0.12, -0.06, 0.01, 0.14], "600 K": [-0.29, -0.17, -0.05, 0.12], "900 K": [-0.49, -0.32, -0.13, 0.08]}, "conductivity_mass_in_electron_masses": {"300 K": [0.95, 0.95, 0.96, 1.1], "600 K": [1.1, 1.1, 1.1, 1.3], "900 K": [1.3, 1.3, 1.3, 1.6]}, "seebeck_mass_in_electron_masses": {"300 K": [2.6, 2.6, 2.6, 2.2], "600 K": [2.3, 2.3, 2.3, 2.1], "900 K": [2.2, 2.2, 2.1, 2.0]}, "highest_power_factor_over_relaxation_time_1e10_W_per_m_K2_s": {"300 K": 17, "600 K": 33, "900 K": 41}, "doping_at_that_power_factor_per_cm3": {"300 K": 2e+20, "600 K": 5e+20, "900 K": 7e+20}, "seebeck_coefficient_at_that_power_factor_microvolt_per_K": {"300 K": 161, "600 K": 171, "900 K": 181}, "gap_of_these_bands_eV": 2.49}, "ground_state": {"method": "r²SCAN", "program": "dft", "energy_above_hull_meV_per_atom": 0, "magnetic_order": "none"}, "notes_on_the_results": {"notes": ["The bands are r²SCAN's, corrected by a fit to HSE06's own levels at 36 k-points. Near the edges the fit misses a point that is left out of it by about 3 meV, on average.", "The bands have a gap of 2.49 eV, against a gap of 1.89 eV in r²SCAN with spin–orbit coupling.", "Within 0.3 eV of their top, the valence bands have maxima at Γ (one valley), at Γ (one valley, 0.03 eV lower), at R (2 valleys, 0.13 eV lower) and at a point near k = (0.45, 0.07, 0.19) (4 valleys, 0.24 eV lower). Here k is in the reciprocal axes of the conventional cell. Valleys with a barrier of under 15 meV between them count as one. Where two bands cross, the interpolation can make the crossing look like a valley.", "The sums count the calculated bands' states within 1.2 eV of the band edges, with BoltzTraP2's limit on the Fermi function's argument (fd._FD_XMAX) set to 60. For the second set, our script finds the mean squared velocity at each energy in bins of 0.005 meV, on up to eight randomly shifted k-meshes.", "BoltzTraP2 interpolated the bands from 595 k-points that symmetry leaves distinct, and misses further points near the edges by about 2 meV. The crystal's lattice planes lie up to 9.5 Å apart, so each k-point near a band edge was put on a line of 12 across the zone, at right angles to those planes. As a check, the sums were repeated with lines of half as many, and with a Fourier series that is smoother from one line to the next, each time with other random shifts. That changes the given tables of Seebeck coefficients and conductivities by 2% or less, with a coefficient's size taken as at least 86 μV/K and at most 500."]}, "run_times": {"this_property": ["r²SCAN+SOC single point with band energies, 9 runs (18 atoms, 36 k-points): from 13 s (bands at 4 k-points) to 4.4 min (bands at 102 k-points) on 16 vCPUs, summing to 12 min.", "Gaussian-process model of a hybrid's correction to the bands, 3 runs: 2 s each on 4 vCPUs (AMD EPYC), summing to 6 s.", "HSE06+SOC single point with band energies, 2 runs (18 atoms, 8 k-points, light settings): 3.6 min (bands at 14 k-points) and 4.1 min (bands at 18 k-points) on 16 vCPUs (AMD EPYC).", "BoltzTraP2, band interpolation and Boltzmann transport, 3 runs (18 atoms, 15 bands): from 15 s (493 irreducible k-points) to 18 s (595 irreducible k-points) on 4 vCPUs (AMD EPYC), summing to 49 s.", "BoltzTraP2, band interpolation and search for valleys (18 atoms, 15 bands, 193 irreducible k-points): 3 s on 4 vCPUs (AMD EPYC).", "Together these used 5.3 vCPU-hours."]}}